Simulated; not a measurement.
{"formula": "GdAlO3", "space_group": "Pnma", "property": "relaxed structure and ground state", "method": {"name": "r²SCAN", "program": "dft", "in_general": "The crystal is relaxed with density functional theory in a plane-wave PAW code, using r²SCAN, a meta-GGA functional, with spin. DFT starts from a learned potential's guess (PET-MAD or PET-OMat) where that lies near the starting structure, and from the starting structure too where the guess goes far. A few collinear magnetic orders are tried wherever a moment survives, and the relaxation keeps the starting symmetry unless such an order lowers it. All this is at 0 K, for perfectly ordered crystals, without zero-point energy, spin–orbit coupling, a Hubbard U or long-range dispersion forces."}, "values": {"volume_Å3_per_atom": 10.36, "density_g_per_cm3": 7.44, "formation_energy_eV_per_atom": -3.579, "cohesive_energy_eV_per_atom": 6.81, "band_gap_eV": 4.82, "least_direct_gap_eV": 4.86, "magnetic_order": "antiferromagnetic", "net_spin_moment_μB_per_formula_unit": 0.0, "largest_atomic_spin_moment_μB": 6.86}, "structure": {"cell": {"a": 5.307, "b": 7.444, "c": 5.247}, "sites": [["Gd", "4c", 0.0397, 0.25, 0.491], ["Al", "4a", 0, 0, 0], ["O", "4c", 0.4849, 0.25, 0.5742], ["O", "8d", 0.2147, 0.5394, 0.7152]], "relaxed_in": "r²SCAN", "starting_structure": "a measured one from the Crystallography Open Database", "before_relaxation": {"space_group": "Pnma", "cell": {"a": 5.305, "b": 7.449, "c": 5.254}, "sites": [["Gd", "4c", 0.0378, 0.25, 0.4919], ["Al", "4a", 0, 0, 0], ["O", "4c", 0.4861, 0.25, 0.5721], ["O", "8d", 0.215, 0.5382, 0.7153]]}}, "measured": ["Measured at 295 K: a = 5.305 Å, b = 7.449 Å and c = 5.254 Å (Acta Crystallographica C, 2004; COD 2014561). The relaxed volume is 0.2% smaller. In the measured cell, the relaxed fractional coordinates put every atom within 0.02 Å of its measured place."], "notes_on_the_results": {"notes": ["Relaxed GdAlO₃: space group Pnma, 20 atoms in the primitive cell, 10.36 Å³ per atom, 7.44 g/cm³", "Neighbours: Gd has 10 O (8 at 2.30 to 2.62 and 2 at 2.98 Å) [2 more O at 3.16 Å]. Al has 6 O (4 at 1.90 and 2 at 1.91 Å) [AlO₆ octahedron]. O1 has 2 Al at 1.90 Å (156° apart) and 4 Gd (1 at 2.30, 1 at 2.40 and 2 at 2.98 Å). O2 has 2 Al at 1.90 and 1.91 Å (156° apart) and 3 Gd (1 at 2.33, 1 at 2.50 and 1 at 2.62 Å). The shortest Gd–Al distance is 3.07 Å, Gd–Gd 3.67 Å and Al–Al 3.72 Å.", "Formation energy: −3.579 eV per atom, from ferromagnetic hcp Gd (space group P6_3/mmc), fcc Al (space group Fm-3m) and O₂ molecules.", "Magnetism: antiferromagnetic, with no net moment. Spins are opposed in all of the Gd–Gd pairs at 3.67 Å and in all at 3.75 Å. The spins form alternating (110) layers, 2.2 Å apart. The pairs that O bridges at over 140° are Gd–O–Gd at 5.07 to 5.31 Å (161 to 167°), all parallel. The moments within atomic spheres, whose radii are about 0.4 of each atom's shortest bond and so grow with it, are Gd ±6.86 μB.", "This is the lowest state found from 13 collinear starts. On the structure relaxed from parallel spins, rougher runs with fewer k-points give the states these energies in meV per Gd, by the share of Gd–Gd pairs that are opposed: this order (all at 3.67 Å, all at 3.75 Å, none at 5.07 Å, none at 5.25 Å and none at 5.31 Å), −2.3; all at 3.67 Å, half at 3.75 Å, half at 5.07 Å, none at 5.25 Å and none at 5.31 Å, −1.8; half at 3.67 Å, all at 3.75 Å, half at 5.07 Å, all at 5.25 Å and all at 5.31 Å, −1.4; all at 3.67 Å, none at 3.75 Å, all at 5.07 Å, none at 5.25 Å and none at 5.31 Å, −1.4; parallel, 0. With the full k-points, and relaxed only where that promised a gain, this state lies 2.3 meV per Gd below parallel spins. This order promised next to none, so its structure is the one to which the parallel start relaxed. The list leaves out further states, from −1.2 up.", "Band gap (r²SCAN): 4.82 eV, indirect, from the zone-boundary point k = (0.5, 0, 0.5) to the zone-boundary point k = (0.5, 0, 0). The least direct gap is 4.86 eV, at Γ. Here k is in the reciprocal axes of the conventional cell."]}, "run_times": {"this_calculation": ["r²SCAN single point, 8 runs (20 atoms, spin-polarised): from 34 s (54 k-points) to 79 s (36 k-points, light settings) on 4 vCPUs, summing to 7.2 min.", "r²SCAN single point, 11 runs (spin-polarised): from 10 s (40 atoms, 16 k-points, light settings) to 52 s (20 atoms, 200 k-points) on 16 vCPUs, summing to 3.5 min.", "r²SCAN relaxation (20 atoms, 54 k-points, spin-polarised, 8 steps): 28 s on 16 vCPUs (AMD EPYC).", "r²SCAN single point with band energies, 3 runs (20 atoms, 200 k-points, spin-polarised): from 36 s (bands at 22 k-points) to 69 s (bands at 18 k-points) on 16 vCPUs, summing to 2.4 min.", "Together these used 2.2 vCPU-hours."]}}